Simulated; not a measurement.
{"formula": "Ba3ScTa2O9", "space_group": "P-3m1", "property": "orbital make-up of the electronic states", "method": {"name": "r²SCAN, with Löwdin's projections of the states", "program": "our DFT code", "known_error": "In our tests on 61 crystals, our DFT code and VASP agreed within 0.05 eV on a centre and 1 point on a share nine times in ten, but another choice of orbitals often changes a share by 10 to 60% of itself, and typically moves a centre by 0.1 eV, or by 0.3 for an early metal's d and 0.7 for a metal's p."}, "notes": ["Our DFT code projects the states on free atoms' orbitals, made orthogonal by Löwdin's method, and our own script averages over energy, so counts and shares are approximate.", "A shell's centre is the mean energy of the middle 80% of its filled states, over all its element's atoms, and its marks are the means around their 10% and 90% points. Its count includes its share of the bonds, so a formally empty shell has one too.", "What a shell has below the lowest energy that is counted, as in the 2s bands of N, O and F, is left out, so its count can be short.", "Energies are from the Fermi level, and states are counted down to −12 eV, or −17 for Ba 5p. A shell may have gaps between its marks, so its centre is a mean and needn't be a level. Weight in a distant band can pull a mark far out, and the centre too.", "Densities of states are of both spins, and are converged to about 5%, except beside narrow peaks and in dips. Those at the Fermi level are averaged over about 0.1 eV, so beside a steep edge they take in its tail.", "The rest of the states lies in shells that aren't named, such as most elements' outer s, or in no orbital, as between the atoms. Most metals' empty p shells aren't projected on, so their neighbours' counts and shares take in part of that weight.", "The empty d shell of Ba is projected on for the shares, and not for the counts.", "The d shells of Ba and Sc are wide enough to take in part of the neighbours' states, so their weight in the filled states and at the Fermi level can be too high.", "These states are calculated without spin–orbit coupling, which would split Ba 5p and Ta 5d."], "values": {"filled_shells": {"Ba 5p": {"electrons_per_atom": 5.9, "centre_eV": -14.29, "lower_mark_eV": -14.6, "upper_mark_eV": -12.9}, "Sc 3d": {"electrons_per_atom": 1.3, "centre_eV": -5.69, "lower_mark_eV": -7.6, "upper_mark_eV": -0.8}, "Ta 5d": {"electrons_per_atom": 2.5, "centre_eV": -6.68, "lower_mark_eV": -8.3, "upper_mark_eV": -1.6}, "O 2p": {"electrons_per_atom": 5.0, "centre_eV": -5.84, "lower_mark_eV": -7.8, "upper_mark_eV": -4.5}}, "states_at_the_fermi_level_per_eV_per_atom": 0.21, "mean_states_per_eV_per_atom_in_ranges_from_the_fermi_level": {"−1.5 to 0 eV": 0.044, "−0.3 to 0 eV": 0.19, "0 to 0.3 eV": 0.25, "0 to 1.5 eV": 0.31}, "shares_at_the_fermi_level_percent": {"Ta 5d": 66, "Sc 3d": 16, "O 2p": 9, "Ba 5d": 7, "the rest": 2}, "states_at_the_fermi_level_per_eV_per_atom_of_its_element": {"Ba 5d": 0.069, "Sc 3d": 0.52, "Ta 5d": 1.05, "O 2p": 0.031}}, "structure": {"cell": {"a": 5.815, "c": 7.121}, "sites": [["Ba", "1a", 0, 0, 0], ["Ba", "2d", "1/3", "2/3", 0.3368], ["Sc", "1b", 0, 0, 0.5], ["Ta", "2d", "1/3", "2/3", 0.8311], ["O", "3e", 0.5, 0, 0], ["O", "6i", 0.1714, 0.8286, 0.6741]], "relaxed_in": "r²SCAN", "starting_structure": "a calculated one from the Alexandria database"}, "ground_state": {"method": "r²SCAN", "program": "our DFT code", "energy_above_hull_meV_per_atom": 16, "magnetic_order": "none"}, "notes_on_the_results": {"notes": ["Within 1.5 eV of the Fermi level the density of states, per eV and atom and averaged over about 0.1 eV, is highest (0.54) at the upper end of that range. Unaveraged, it is under 0.002, as in a gap or a very light band, from about −3.99 to −0.49 eV.", "The remaining notes are on the crystal's structure and ground state.", "The ground state's Fermi level lies about 0.5 eV above a gap of about 3.5 eV, with 1 electron between them for every 15 atoms."]}, "run_times": {"this_property": ["Our DFT code, r²SCAN single point with density of states, 2 runs (15 atoms, 245 k-points, 1,521-point k-mesh for the density of states): 21 to 25 s each on 16 vCPUs (AMD EPYC).", "Of these, the runs added for the analysis of the shells (methods run: r²SCAN) used 5.6 vCPU-minutes.", "Of these, the runs added for the analysis of the Fermi level (methods run: r²SCAN) used 6.7 vCPU-minutes.", "A calculation may also rest on runs that weren't added for it."]}}